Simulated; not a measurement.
{"film": "amorphous InGaZnO₄ of low density (5.53 g/cm³)", "defect": "one H in an oxygen vacancy", "method": "Plane-wave PAW DFT in VASP 6.6.1, with the potentials In_d, Ga_d_GW, Zn, O and H, at 450 eV, in a periodic amorphous cell of about 72 metal atoms, made self-consistent at the one k-point (¼, ¼, ¼). Each run begins with a rough one in PBEsol, which in a charged cell gives a BRMIX warning, as it starts from neutral atoms. Every run is a single point at a structure that r²SCAN relaxed in our DFT code, in a cell that a learned potential had quenched. A defect's structure is a minimum from a search about one site. It needn't be the lowest there, nor its charge the stable one. The cell has one defect for about 100 O, and a uniform background cancels any charge. Its O are matched to the perfect film's by the least movement, which also names any vacant site, and a distance from the defect is from the nearest of that site and its H. r²SCAN and LAK are meta-GGAs, and HSE06 is a screened hybrid. A quadrupole coupling, as NMR sees it, is C_Q = eQV_zz/h, where V_zz is the largest principal value in size of the electric field gradient at the nucleus, with the atoms at rest and no spin. η is that tensor's asymmetry, from 0 to 1, and near 1 the sign of C_Q means little. Q is 2.85783 for ²H, −25.58 for ¹⁷O, 772 for ¹¹⁵In, 107 for ⁷¹Ga and 122 for ⁶⁷Zn, in mb (Pyykkö, Mol. Phys. 116, 1328, 2018), the last good to 8%. The cores are frozen, so their polarisation is left out. The atoms described are any H, any hydroxyl's O, the nearest metal to any H on metal and, where electrons are trapped, the nearby metal or pair of metals whose spheres gain most s electrons in r²SCAN. Beside an H, those must also match the metals that hold the electrons in our DFT code. If that leaves no O or no metal, the most changed one is added, which is that within 4 Å whose 1s level the defect moves most, up or down. In, Ga and Zn count as bonded to O within 2.65, 2.35 and 2.5 Å, and to H within 2.45, 2.2 and 2.25, and H to O within 1.3.", "film's_making": "The film is modelled by 8 cubic, periodic and stoichiometric cells of 168 atoms, with no surface and no hydrogen of their own. A learned potential cooled each from a melt, at 10 K/ps from 1,900 to 700 K, in a swollen box that it then released, which left it less dense, with wider voids. r²SCAN relaxed the cells to zero pressure, though a cube keeps a shear stress of about 1 GPa, and aged them: it put a vacancy (neutral, and +2) or a proton at each O, or a hydride beside each metal atom, relaxed, undid that and relaxed again, and kept any form that was over 0.04 eV lower with no O–O or metal–metal bond. A wider search can still find lower ones. A sputtered or ALD film isn't made so, and its structure may differ.", "known_errors": "Against PySCF's r²SCAN with all electrons in 11 small molecules, the gradients at In, Ga and Zn were on average 10 to 12% too small with the usual potentials, and 2 to 4% with semicore ones, which free the next s and p shells. With either they were about 4% too small at O, and 3% too large at H. In four cells of amorphous InGaZnO₄, semicore potentials raised In's by 10%, Ga's by 9% and Zn's by 4%. No value here is corrected for that. In five defects' cells with the usual potentials, a cutoff of 600 eV or four k-points moved an element's in r²SCAN by under 1% on average. No larger cell was tried, and no second code has repeated a film.", "lab_check": "Against seven measured couplings of Zn, Ga and O in crystalline oxides and hydroxides, r²SCAN's median miss was 20%, which misses our bar of 15%, LAK's 20% and HSE06's 18%. r²SCAN's were 20 to 26% too small at three Ga, 43% at the one Zn, and up to 17% too large at three O. With semicore potentials, which we tried afterwards, its median miss was 18%. We found none at In or H, or in a film.", "series": "Quadrupole couplings: single H atoms in oxygen vacancies in amorphous InGaZnO₄ of low density (5.53 g/cm³)", "cell": {"name": "cell 3, site 116", "atoms_with_no_defect": "In24 Ga24 Zn24 O96", "side_Å": 13.13, "film's_density_g/cm³": 5.53}, "charge": "−1", "hydrogen_is": "H on metal", "metals_about_the_vacant_site_in_the_perfect_film": "GaZn2", "atoms_within_4_Å_of_the_defect_or_described_below,_by_their_numbers_in_this_cell,_xyz_in_Å": "the vacant site: -0.58 -0.26 -0.95; H 167: 0.00 0.00 0.00; Zn 60: -0.83 1.38 -0.33; Ga 45: 0.20 -0.16 1.68; Zn 54: 0.09 -2.49 -1.78; O 104: 1.48 -1.24 -1.99; O 163: 0.57 -1.92 1.56; O 80: 1.53 0.97 2.17; O 134: 0.23 2.76 -1.03; O 158: -1.27 0.10 2.74; O 100: -1.03 -3.41 -0.65; O 119: 3.09 -0.65 0.61; Zn 53: -1.05 -2.84 1.14; Ga 35: 2.98 1.29 1.01; Ga 47: 3.00 -1.50 -1.00; O 114: -0.87 -2.55 -3.71; O 78: 1.09 1.33 -3.79; In 1: -2.91 2.24 0.91; In 9: 1.63 -0.61 -4.01; O 161: 3.23 1.91 -0.73; O 136: -3.03 -2.30 1.19; Zn 66: -3.09 -0.54 2.32", "about_this_form": ["A wider search in r²SCAN has since found a lower form at this site and charge.", "Its H is bonded as at charge +1, and metals nearby trap the two further electrons. Except in Ga-rich films with no In, such forms nearly always lie over their site's form at +1 in HSE06, even with the Fermi level at the conduction edge."], "nuclei": [{"nucleus": "²H of atom 167", "is": "an H on metal", "neighbours_(and_how_many_O_each_metal_has)": "Zn at 1.64 Å (1 O), Ga at 1.70 Å (3 O); nearest O at 2.54 and 2.77 Å", "C_Q_MHz": {"r²SCAN": 0.057, "LAK": 0.059, "HSE06": 0.058}, "η": {"r²SCAN": 0.71, "LAK": 0.7, "HSE06": 0.71}}, {"nucleus": "¹⁷O of atom 78", "is": "the most changed O within 4 Å", "neighbours_(and_how_many_O_each_metal_has)": "Zn at 1.87 Å (4 O), Zn at 1.99 Å (5 O), In at 2.02 Å (5 O)", "from_the_defect_Å": 3.66, "in_the_perfect_film": "Zn at 1.93 Å (3 O), Zn at 1.99 Å (4 O), Zn at 2.09 Å (5 O), In at 2.10 Å (5 O)", "moved_from_there_Å": 0.23, "in_the_perfect_film_in_r²SCAN": {"C_Q_MHz": 1.93, "η": 0.37}, "C_Q_MHz": {"r²SCAN": -3.38, "LAK": -3.12, "HSE06": -3.58}, "η": {"r²SCAN": 0.92, "LAK": 0.91, "HSE06": 0.91}}, {"nucleus": "⁶⁷Zn of atom 60", "is": "a metal with a share of the trapped electrons", "neighbours": "O at 1.88 Å; H at 1.64 Å; nearest metal In at 2.58 Å", "from_the_defect_Å": 1.64, "in_the_perfect_film": "O at 1.87, 1.88 and 1.93 Å; nearest metal Ga at 3.03 Å", "moved_from_there_Å": 2.01, "s_electrons_gained_in_r²SCAN": 0.11, "in_the_perfect_film_in_r²SCAN": {"C_Q_MHz": 52.8, "η": 0.32}, "C_Q_MHz": {"r²SCAN": 50.0, "LAK": 50.6, "HSE06": 51.2}, "η": {"r²SCAN": 0.13, "LAK": 0.13, "HSE06": 0.15}}, {"nucleus": "¹¹⁵In of atom 1", "is": "a metal with a share of the trapped electrons", "neighbours": "O at 2.12, 2.13 and 2.13 Å; nearest metal Zn at 2.58 Å", "from_the_defect_Å": 3.79, "in_the_perfect_film": "O at 2.05, 2.06, 2.10, 2.11 and 2.38 Å; nearest metal Zn at 3.16 Å", "moved_from_there_Å": 0.51, "s_electrons_gained_in_r²SCAN": 0.16, "in_the_perfect_film_in_r²SCAN": {"C_Q_MHz": 152, "η": 0.67}, "C_Q_MHz": {"r²SCAN": -211, "LAK": -219, "HSE06": -229}, "η": {"r²SCAN": 0.13, "LAK": 0.13, "HSE06": 0.12}}], "other_atoms_within_4_Å": {"columns": "the atom (and its neighbours), its distance from the defect in Å, C_Q in MHz in the perfect film in r²SCAN, the same here in r²SCAN, LAK and HSE06, and η here in r²SCAN", "rows": ["Ga 45 (3 O and 1 H, was 4 O) 1.70 -7.4 19.8 19.5 20.7 0.53", "Zn 54 (4 O) 2.47 22.0 -34.9 -34.9 -36.9 0.44", "O 104 (InGaZn) 2.51 4.78 5.56 5.20 5.71 0.36", "O 163 (GaZn2) 2.54 4.63 4.43 4.20 4.55 0.06", "O 80 (Ga2Zn) 2.83 4.79 4.51 4.23 4.71 0.62", "O 134 (InGaZn) 2.96 4.46 3.59 3.18 3.87 0.72", "O 158 (InGaZn) 3.02 5.53 4.69 4.47 4.86 0.28", "O 100 (GaZn2) 3.20 5.06 5.33 4.96 5.48 0.41", "O 119 (Ga3) 3.22 4.41 5.23 4.97 5.36 0.54", "Zn 53 (4 O) 3.24 28.6 32.7 33.2 33.1 0.43", "Ga 35 (5 O) 3.40 15.8 -14.8 -14.9 -15.4 0.78", "Ga 47 (4 O) 3.50 -11.2 -12.5 -12.4 -12.9 0.35", "O 114 (GaZn3) 3.59 1.78 1.83 1.66 1.90 0.85", "In 9 (5 O) 3.79 -166 -266 -262 -284 0.67", "O 161 (InGa2) 3.82 4.62 5.25 4.81 5.53 0.34", "O 136 (InZn3) 3.85 1.42 2.28 2.24 2.33 0.34", "Zn 66 (4 O) 3.90 -19.8 -18.3 -18.7 -19.2 0.69"]}, "run_times": ["r²SCAN ground state, with core levels and field gradients, in VASP, 2 runs (168 atoms): 896 to 983 s each on 16 vCPUs (AMD EPYC, Intel Xeon).", "LAK ground state, with core levels and field gradients, in VASP (168 atoms): 651 s on 16 vCPUs (Intel Xeon).", "HSE06 ground state, with core levels and field gradients, in VASP (168 atoms): 4,133 s on 16 vCPUs (Intel Xeon)."]}